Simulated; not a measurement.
{"formula": "RhPd2Sn4", "space_group": "C2/m", "property": "Mössbauer parameters", "of": {"nucleus": "119Sn"}, "method": {"name": "r²SCAN", "program": "dft", "known_error": "In our tests its isomer shifts missed 27 measured ones by 0.12 mm/s on average, and its splittings were typically a quarter off, and too large for tin(II)."}, "notes": ["The parameters are for atoms at rest. Velocities are for the γ ray of 23.87 keV. The splitting has the sign of eQVzz, for the excited level's tabulated quadrupole moment Q of −132 mb (Stone, IAEA, INDC(NDS)-0833, 2021). A site's number counts its element's sites in the structure's order.", "The isomer shift is against CaSnO₃ or SnO₂, from the density at the nucleus by a straight line that is fitted to the measured shifts of 27 sites. How well it ranks similar crystals hasn't been tested.", "Spin–orbit coupling is left out, which can move the gradients at and beside Sn. In our tests it moved some heavy elements' by next to nothing, and Bi's in Bi₂Se₃ by over half."], "values": {"sites": {"Sn1": {"isomer_shift_mm_per_s": 2.1, "quadrupole_splitting_mm_per_s": -1.48, "Vzz_1e21_V_per_m2": 17.5, "asymmetry": 0.36, "Vzz_axis": "along b"}, "Sn2": {"isomer_shift_mm_per_s": 2.08, "quadrupole_splitting_mm_per_s": -1.18, "Vzz_1e21_V_per_m2": 13.0, "asymmetry": 0.78, "Vzz_axis": "at 78° to its shortest bond (to Rh)"}}, "mean_isomer_shift_mm_per_s": 2.09}, "structure": {"cell": {"a": 13.35, "b": 3.624, "c": 6.675, "beta": 116.48}, "sites": [["Rh", "2a", 0, 0, 0], ["Pd", "4i", 0.2524, 0, 0.299], ["Sn", "4i", 0.0941, 0, 0.4465], ["Sn", "4i", 0.3641, 0, 0.0409]], "relaxed_in": "r²SCAN", "starting_structure": "a calculated one from the Alexandria database"}, "ground_state": {"method": "r²SCAN", "program": "dft", "energy_above_hull_meV_per_atom": 67, "magnetic_order": "none"}, "notes_on_the_results": {"notes": ["By Löwdin's projections, Sn1's valence shell holds 1.49 s and 2.53 p electrons, of which the p orbital along the axis of Vzz holds 0.73 electrons, and the two across it 0.90 each on average; Sn2's valence shell holds 1.49 s and 2.45 p electrons, of which the p orbital along the axis of Vzz holds 0.75 electrons, and the two across it 0.85 each on average. These counts move charge from anions to cations, so they compare only between sites with like neighbours, and to about 0.03 electron. In our tests an imbalance of under 0.2 electron followed the gradient poorly. In a few test crystals an s electron was worth about +3.6 mm/s of shift, and a p electron −0.4."]}, "run_times": {"this_property": ["r²SCAN single point with electric field gradients, 2 runs (7 atoms): 9 s (1,470 k-points) and 18 s (2,940 k-points) on 16 vCPUs (AMD EPYC).", "r²SCAN single point (7 atoms, 648 k-points): 14 s on 16 vCPUs (Intel Xeon).", "Together these used 11 vCPU-minutes."]}}